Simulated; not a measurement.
{"material": "amorphous Ti₀.₆La₀.₄O₁.₁N₀.₄₇ on GaN", "family": "amorphous insulators on GaN and silicon carbide", "design": {"channel": "GaN", "host": "Ti", "guest": "La", "share": 0.4, "nitrogen": 0.3}, "what": "one periodic stack of amorphous Ti₀.₆La₀.₄O₁.₁N₀.₄₇ and GaN(0001), with two interfaces", "formula": "Ga120La17Ti26H18N143O52", "method": "Quenched from the melt with the learned potential PET-MAD, and partly relaxed in r²SCAN with the channel's inner planes held. The barriers use this stack's line-up, HSE06 edges for the channel, and dielectric-dependent PBE0 edges for the vibrating glass. The channel is two mirrored halves, whose backs are capped with hydrogen and face each other across a gap.", "check_against_measurements": {"summary": "Barriers for holes were compared with 18 photoemission values from three groups, mostly of simple oxides on GaN. A change of insulator within one group's values was 0.63 eV off, against 1.03 eV for predicting no change, but among the metal oxides alone it was hardly better than predicting no change. Barriers for electrons failed the same check (1.6 eV off, no better than no change), and oxynitrides, the interface's own dipole and the other properties are unchecked.", "properties": {"barrier for holes": {"bar": "missed, with an error in a change of 0.63 eV, where 0.5 was allowed and predicting no change gives 1.03", "least_change_taken_as_resolved": "0.65 eV"}}, "failed": {"barrier for electrons": "an error in a change of 1.63 eV, against a bar of 0.50 and 1.60 for predicting no change"}}, "known_limit": "Against 12 measured cases on GaN and SiC, ten of this method's conduction edges were within about 0.8 eV, as often high as low. MgO's was about 3 eV too low, and that of an oxide of Al and Ti 1.5 eV too high. So a change in the barrier for electrons between insulators was no better than predicting none.", "caveats": ["By our own rule, a cell is partly crystallised if its cations' strongest Bragg peak is over half a perfect crystal's. Glassy ones have 0.15 to 0.4 of it, and some lie between.", "The hybrid's gaps of these glasses can miss those of real films by about 2 eV either way. Silica's is 9.9 eV against a measured 8.9 (Afanas'ev and Stesmans, 2000), and MgO's barriers on GaN are 2.3 eV for holes and 0.1 for electrons, against a measured 1.2 and 2.8 (Supardan and colleagues, 2019)."], "against_photoemission": "This very pair wasn't compared. In the check's TiO₂ on GaN, the insulator's conduction edge over the channel's valence edge is 0.53 eV above one group's measured value, and the barrier for holes is 0.34 eV above one group's measured value. Nitrogen moves the valence edge, and this design may miss by another amount.", "quench_ps": 13.8, "partly_crystallised": false, "strongest_bragg_peak_of_the_cations": 0.286, "barriers_ev": {"electrons": 0.585, "holes": -0.015}, "r2scan_gap_at_one_k_point_ev": 1.651, "largest_force_left_ev_angstrom": 0.339, "structure_from_learned_potential": {"lattice_angstrom": [[9.567, 5.524, 0.0], [-9.567, 5.524, 0.0], [0.0, 0.0, 46.47]], "sites_fractional": [["Ga", 0.9978, 0.501, 0.6026], ["Ga", 0.1728, 0.8391, 0.6027], ["Ga", 0.9997, 0.9978, 0.6025], ["Ga", 0.1614, 0.3341, 0.6044], ["Ga", 0.336, 0.6633, 0.598], ["Ga", 0.3349, 0.1775, 0.6072], ["Ga", 0.4962, 0.505, 0.6023], ["Ga", 0.6685, 0.8338, 0.6037], ["Ga", 0.4981, 0.0047, 0.6079], ["Ga", 0.6675, 0.334, 0.6045], ["Ga", 0.8322, 0.666, 0.6044], ["Ga", 0.8319, 0.1666, 0.6068], ["N", 0.1697, 0.6689, 0.5899], ["N", 0.3364, 0.0094, 0.5913], ["N", 0.1653, 0.1673, 0.5904], ["N", 0.3249, 0.4946, 0.5871], ["N", 0.5002, 0.8367, 0.5914], ["N", 0.5021, 0.3383, 0.5907], ["N", 0.6682, 0.6684, 0.5895], ["N", 0.8331, 0.001, 0.5902], ["N", 0.6657, 0.1654, 0.5916], ["N", 0.8319, 0.5012, 0.5895], ["N", 0.0011, 0.8317, 0.5901], ["N", 0.9952, 0.3333, 0.5902], ["Ga", 0.1659, 0.6667, 0.5472], ["Ga", 0.3349, 0.0027, 0.5488], ["Ga", 0.1674, 0.167, 0.5484], ["Ga", 0.3319, 0.498, 0.5461], ["Ga", 0.5015, 0.8358, 0.548], ["Ga", 0.5002, 0.3333, 0.5485], ["Ga", 0.6673, 0.6669, 0.5477], ["Ga", 0.8337, 0.001, 0.5481], ["Ga", 0.667, 0.1665, 0.549], ["Ga", 0.8324, 0.4999, 0.5478], ["Ga", 0.9996, 0.8329, 0.5478], ["Ga", 0.9992, 0.3325, 0.5483], ["N", 0.0, 0.5, 0.5341], ["N", 0.1667, 0.8333, 0.5341], ["N", 0.0, 0.0, 0.5341], ["N", 0.1667, 0.3333, 0.5341], ["N", 0.3333, 0.6667, 0.5341], ["N", 0.3333, 0.1667, 0.5341], ["N", 0.5, 0.5, 0.5341], ["N", 0.6667, 0.8333, 0.5341], ["N", 0.5, 0.0, 0.5341], ["N", 0.6667, 0.3333, 0.5341], ["N", 0.8333, 0.6667, 0.5341], ["N", 0.8333, 0.1667, 0.5341], ["Ga", 0.0, 0.5, 0.492], ["Ga", 0.1667, 0.8333, 0.492], ["Ga", 0.0, 0.0, 0.492], ["Ga", 0.1667, 0.3333, 0.492], ["Ga", 0.3333, 0.6667, 0.492], ["Ga", 0.3333, 0.1667, 0.492], ["Ga", 0.5, 0.5, 0.492], ["Ga", 0.6667, 0.8333, 0.492], ["Ga", 0.5, 0.0, 0.492], ["Ga", 0.6667, 0.3333, 0.492], ["Ga", 0.8333, 0.6667, 0.492], ["Ga", 0.8333, 0.1667, 0.492], ["N", 0.1667, 0.6667, 0.4782], ["N", 0.3333, 1.0, 0.4782], ["N", 0.1667, 0.1667, 0.4782], ["N", 0.3333, 0.5, 0.4782], ["N", 0.5, 0.8333, 0.4782], ["N", 0.5, 0.3333, 0.4782], ["N", 0.6667, 0.6667, 0.4782], ["N", 0.8333, 1.0, 0.4782], ["N", 0.6667, 0.1667, 0.4782], ["N", 0.8333, 0.5, 0.4782], ["N", 0.0, 0.8333, 0.4782], ["N", 1.0, 0.3333, 0.4782], ["Ga", 0.1667, 0.6667, 0.4361], ["Ga", 0.3333, 1.0, 0.4361], ["Ga", 0.1667, 0.1667, 0.4361], ["Ga", 0.3333, 0.5, 0.4361], ["Ga", 0.5, 0.8333, 0.4361], ["Ga", 0.5, 0.3333, 0.4361], ["Ga", 0.6667, 0.6667, 0.4361], ["Ga", 0.8333, 1.0, 0.4361], ["Ga", 0.6667, 0.1667, 0.4361], ["Ga", 0.8333, 0.5, 0.4361], ["Ga", 0.0, 0.8333, 0.4361], ["Ga", 1.0, 0.3333, 0.4361], ["N", 0.0, 0.5, 0.4223], ["N", 0.1667, 0.8333, 0.4223], ["N", 0.0, 0.0, 0.4223], ["N", 0.1667, 0.3333, 0.4223], ["N", 0.3333, 0.6667, 0.4223], ["N", 0.3333, 0.1667, 0.4223], ["N", 0.5, 0.5, 0.4223], ["N", 0.6667, 0.8333, 0.4223], ["N", 0.5, 0.0, 0.4223], ["N", 0.6667, 0.3333, 0.4223], ["N", 0.8333, 0.6667, 0.4223], ["N", 0.8333, 0.1667, 0.4223], ["Ga", 0.0, 0.5, 0.3802], ["Ga", 0.1667, 0.8333, 0.3802], ["Ga", 0.0, 0.0, 0.3802], ["Ga", 0.1667, 0.3333, 0.3802], ["Ga", 0.3333, 0.6667, 0.3802], ["Ga", 0.3333, 0.1667, 0.3802], ["Ga", 0.5, 0.5, 0.3802], ["Ga", 0.6667, 0.8333, 0.3802], ["Ga", 0.5, 0.0, 0.3802], ["Ga", 0.6667, 0.3333, 0.3802], ["Ga", 0.8333, 0.6667, 0.3802], ["Ga", 0.8333, 0.1667, 0.3802], ["N", 0.1667, 0.6667, 0.3664], ["N", 0.3333, 1.0, 0.3664], ["N", 0.1667, 0.1667, 0.3664], ["N", 0.3333, 0.5, 0.3664], ["N", 0.5, 0.8333, 0.3664], ["N", 0.5, 0.3333, 0.3664], ["N", 0.6667, 0.6667, 0.3664], ["N", 0.8333, 1.0, 0.3664], ["N", 0.6667, 0.1667, 0.3664], ["N", 0.8333, 0.5, 0.3664], ["N", 0.0, 0.8333, 0.3664], ["N", 1.0, 0.3333, 0.3664], ["H", 0.3333, 1.0, 0.3445], ["H", 0.1667, 0.1667, 0.3445], ["H", 0.3333, 0.5, 0.3445], ["H", 0.5, 0.8333, 0.3445], ["H", 0.6667, 0.6667, 0.3445], ["H", 0.6667, 0.1667, 0.3445], ["H", 0.8333, 0.5, 0.3445], ["H", 0.0, 0.8333, 0.3445], ["H", 1.0, 0.3333, 0.3445], ["Ga", 0.0034, 0.5011, 0.0023], ["Ga", 0.1678, 0.8309, 0.9982], ["Ga", 0.0047, 0.0003, 0.9992], ["Ga", 0.1639, 0.328, 0.003], ["Ga", 0.3355, 0.6711, 0.0011], ["Ga", 0.3326, 0.1626, 0.999], ["Ga", 0.4968, 0.4995, 0.0001], ["Ga", 0.67, 0.8376, 0.0008], ["Ga", 0.5022, 0.9989, 0.9991], ["Ga", 0.6687, 0.3339, 0.0013], ["Ga", 0.835, 0.667, 0.0005], ["Ga", 0.8335, 0.1642, 0.001], ["N", 0.1674, 0.6677, 0.0144], ["N", 0.3353, 0.997, 0.0131], ["N", 0.1704, 0.1648, 0.0149], ["N", 0.3316, 0.5003, 0.0136], ["N", 0.5029, 0.8352, 0.0143], ["N", 0.4999, 0.3332, 0.0125], ["N", 0.6662, 0.6662, 0.0135], ["N", 0.8382, 0.0006, 0.0143], ["N", 0.6661, 0.1652, 0.0139], ["N", 0.8346, 0.5011, 0.0142], ["N", 0.0019, 0.8324, 0.0132], ["N", 0.9983, 0.3321, 0.0152], ["Ga", 0.167, 0.6676, 0.0562], ["Ga", 0.3336, 0.9993, 0.0553], ["Ga", 0.1672, 0.1656, 0.0563], ["Ga", 0.3334, 0.5005, 0.056], ["Ga", 0.5006, 0.8342, 0.0561], ["Ga", 0.4993, 0.3329, 0.0555], ["Ga", 0.6668, 0.6668, 0.0558], ["Ga", 0.8346, 0.0001, 0.0561], ["Ga", 0.6663, 0.1658, 0.056], ["Ga", 0.8335, 0.5004, 0.0563], ["Ga", 0.0008, 0.8336, 0.0554], ["Ga", 0.9994, 0.333, 0.0567], ["N", 0.0, 0.5, 0.0697], ["N", 0.1667, 0.8333, 0.0697], ["N", 0.0, 0.0, 0.0697], ["N", 0.1667, 0.3333, 0.0697], ["N", 0.3333, 0.6667, 0.0697], ["N", 0.3333, 0.1667, 0.0697], ["N", 0.5, 0.5, 0.0697], ["N", 0.6667, 0.8333, 0.0697], ["N", 0.5, 0.0, 0.0697], ["N", 0.6667, 0.3333, 0.0697], ["N", 0.8333, 0.6667, 0.0697], ["N", 0.8333, 0.1667, 0.0697], ["Ga", 0.0, 0.5, 0.1118], ["Ga", 0.1667, 0.8333, 0.1118], ["Ga", 0.0, 0.0, 0.1118], ["Ga", 0.1667, 0.3333, 0.1118], ["Ga", 0.3333, 0.6667, 0.1118], ["Ga", 0.3333, 0.1667, 0.1118], ["Ga", 0.5, 0.5, 0.1118], ["Ga", 0.6667, 0.8333, 0.1118], ["Ga", 0.5, 0.0, 0.1118], ["Ga", 0.6667, 0.3333, 0.1118], ["Ga", 0.8333, 0.6667, 0.1118], ["Ga", 0.8333, 0.1667, 0.1118], ["N", 0.1667, 0.6667, 0.1256], ["N", 0.3333, 1.0, 0.1256], ["N", 0.1667, 0.1667, 0.1256], ["N", 0.3333, 0.5, 0.1256], ["N", 0.5, 0.8333, 0.1256], ["N", 0.5, 0.3333, 0.1256], ["N", 0.6667, 0.6667, 0.1256], ["N", 0.8333, 1.0, 0.1256], ["N", 0.6667, 0.1667, 0.1256], ["N", 0.8333, 0.5, 0.1256], ["N", 0.0, 0.8333, 0.1256], ["N", 1.0, 0.3333, 0.1256], ["Ga", 0.1667, 0.6667, 0.1677], ["Ga", 0.3333, 1.0, 0.1677], ["Ga", 0.1667, 0.1667, 0.1677], ["Ga", 0.3333, 0.5, 0.1677], ["Ga", 0.5, 0.8333, 0.1677], ["Ga", 0.5, 0.3333, 0.1677], ["Ga", 0.6667, 0.6667, 0.1677], ["Ga", 0.8333, 1.0, 0.1677], ["Ga", 0.6667, 0.1667, 0.1677], ["Ga", 0.8333, 0.5, 0.1677], ["Ga", 0.0, 0.8333, 0.1677], ["Ga", 1.0, 0.3333, 0.1677], ["N", 0.0, 0.5, 0.1814], ["N", 0.1667, 0.8333, 0.1814], ["N", 0.0, 0.0, 0.1814], ["N", 0.1667, 0.3333, 0.1814], ["N", 0.3333, 0.6667, 0.1814], ["N", 0.3333, 0.1667, 0.1814], ["N", 0.5, 0.5, 0.1814], ["N", 0.6667, 0.8333, 0.1814], ["N", 0.5, 0.0, 0.1814], ["N", 0.6667, 0.3333, 0.1814], ["N", 0.8333, 0.6667, 0.1814], ["N", 0.8333, 0.1667, 0.1814], ["Ga", 0.0, 0.5, 0.2236], ["Ga", 0.1667, 0.8333, 0.2236], ["Ga", 0.0, 0.0, 0.2236], ["Ga", 0.1667, 0.3333, 0.2236], ["Ga", 0.3333, 0.6667, 0.2236], ["Ga", 0.3333, 0.1667, 0.2236], ["Ga", 0.5, 0.5, 0.2236], ["Ga", 0.6667, 0.8333, 0.2236], ["Ga", 0.5, 0.0, 0.2236], ["Ga", 0.6667, 0.3333, 0.2236], ["Ga", 0.8333, 0.6667, 0.2236], ["Ga", 0.8333, 0.1667, 0.2236], ["N", 0.1667, 0.6667, 0.2373], ["N", 0.3333, 1.0, 0.2373], ["N", 0.1667, 0.1667, 0.2373], ["N", 0.3333, 0.5, 0.2373], ["N", 0.5, 0.8333, 0.2373], ["N", 0.5, 0.3333, 0.2373], ["N", 0.6667, 0.6667, 0.2373], ["N", 0.8333, 1.0, 0.2373], ["N", 0.6667, 0.1667, 0.2373], ["N", 0.8333, 0.5, 0.2373], ["N", 0.0, 0.8333, 0.2373], ["N", 1.0, 0.3333, 0.2373], ["H", 0.3333, 1.0, 0.2593], ["H", 0.1667, 0.1667, 0.2593], ["H", 0.3333, 0.5, 0.2593], ["H", 0.5, 0.8333, 0.2593], ["H", 0.6667, 0.6667, 0.2593], ["H", 0.6667, 0.1667, 0.2593], ["H", 0.8333, 0.5, 0.2593], ["H", 0.0, 0.8333, 0.2593], ["H", 1.0, 0.3333, 0.2593], ["O", 0.8193, 0.6825, 0.7395], ["Ti", 0.1169, 0.0236, 0.7586], ["O", 0.9609, 0.5777, 0.7561], ["O", 0.7513, 0.2172, 0.7171], ["O", 0.4154, 0.044, 0.8332], ["N", 0.8868, 0.1733, 0.8564], ["O", 0.6319, 0.3956, 0.7756], ["La", 0.5089, 0.201, 0.9254], ["N", 0.8378, 0.6665, 0.6463], ["Ti", 0.7559, 0.8267, 0.7391], ["N", 0.8049, 0.4936, 0.6983], ["N", 0.6753, 0.842, 0.9597], ["La", 0.6157, 0.0343, 0.8478], ["O", 0.3473, 0.5541, 0.8162], ["N", 0.834, 0.163, 0.9591], ["N", 0.7406, 0.7991, 0.6969], ["O", 0.9753, 0.5176, 0.8379], ["La", 0.2605, 0.4897, 0.9325], ["O", 0.4887, 0.244, 0.7174], ["Ti", 0.6403, 0.013, 0.7737], ["Ti", 0.3385, 0.3766, 0.6601], ["O", 0.3244, 0.2259, 0.9013], ["Ti", 0.9876, 0.6996, 0.8395], ["La", 0.3126, 0.8596, 0.7934], ["O", 0.8434, 0.0291, 0.9138], ["Ti", 0.8774, 0.1769, 0.7418], ["Ti", 0.8486, 0.3355, 0.9468], ["O", 0.2014, 0.1184, 0.7913], ["Ti", 0.9941, 0.1514, 0.943], ["O", 0.0527, 0.2846, 0.9106], ["N", 0.1283, 0.8605, 0.7645], ["La", 0.9848, 0.1186, 0.8062], ["N", 0.4512, 0.5455, 0.639], ["O", 0.5209, 0.9939, 0.9579], ["O", 0.1856, 0.8381, 0.643], ["O", 0.6893, 0.3453, 0.6446], ["O", 0.3093, 0.4068, 0.7567], ["O", 0.0586, 0.375, 0.7292], ["O", 0.5594, 0.4993, 0.6827], ["O", 0.1772, 0.7815, 0.8402], ["Ti", 0.5675, 0.6733, 0.6674], ["Ti", 0.1624, 0.2699, 0.7243], ["La", 0.3141, 0.0353, 0.6775], ["O", 0.9944, 0.4924, 0.9617], ["O", 0.9975, 0.1669, 0.698], ["O", 0.8565, 0.6294, 0.8709], ["Ti", 0.5215, 0.6994, 0.8879], ["N", 0.1697, 0.8273, 0.9568], ["La", 0.8611, 0.8736, 0.8803], ["O", 0.4628, 0.9893, 0.7077], ["O", 0.3003, 0.2473, 0.8456], ["O", 0.2639, 0.6423, 0.7685], ["O", 0.8708, 0.65, 0.8078], ["O", 0.9951, 0.9896, 0.6441], ["La", 0.9286, 0.3699, 0.6816], ["Ti", 0.0431, 0.6932, 0.6621], ["O", 0.6786, 0.3089, 0.8348], ["O", 0.495, 0.8167, 0.9138], ["Ti", 0.1682, 0.9832, 0.9386], ["La", 0.2717, 0.6094, 0.7175], ["O", 0.8641, 0.3746, 0.9086], ["La", 0.578, 0.4765, 0.7339], ["O", 0.4914, 0.006, 0.6474], ["Ti", 0.939, 0.7448, 0.7721], ["O", 0.2927, 0.4033, 0.6995], ["N", 0.0928, 0.623, 0.6954], ["O", 0.0867, 0.3701, 0.805], ["N", 0.8174, 0.1801, 0.7798], ["La", 0.5906, 0.696, 0.8109], ["O", 0.9991, 0.5266, 0.6419], ["Ti", 0.8659, 0.198, 0.8937], ["O", 0.3299, 0.689, 0.9617], ["Ti", 0.953, 0.6407, 0.7181], ["N", 0.1542, 0.3304, 0.6457], ["N", 0.5061, 0.0708, 0.7686], ["O", 0.6653, 0.6862, 0.9083], ["Ti", 0.0088, 0.1571, 0.6583], ["N", 0.0578, 0.8887, 0.9064], ["O", 0.5672, 0.482, 0.8405], ["La", 0.1422, 0.4664, 0.8507], ["N", 0.0345, 0.0214, 0.9587], ["O", 0.1403, 0.3097, 0.9637], ["O", 0.6001, 0.6942, 0.7579], ["O", 0.196, 0.6641, 0.9119], ["N", 0.8491, 0.1591, 0.6478], ["Ti", 0.6968, 0.4522, 0.8569], ["N", 0.6258, 0.8037, 0.8586], ["Ti", 0.663, 0.6757, 0.9475], ["Ti", 0.4043, 0.3641, 0.8742], ["O", 0.6649, 0.103, 0.9023], ["O", 0.3358, 0.1422, 0.9596], ["O", 0.2019, 0.1233, 0.7243], ["O", 0.4616, 0.7274, 0.6864], ["O", 0.5861, 0.376, 0.8878], ["Ti", 0.8819, 0.8302, 0.6701], ["N", 0.5685, 0.8969, 0.8054], ["O", 0.6919, 0.3313, 0.961], ["O", 0.3379, 0.9736, 0.9125], ["O", 0.4965, 0.5242, 0.9596], ["N", 0.0105, 0.8085, 0.6915], ["Ti", 0.6527, 0.9702, 0.9358], ["N", 0.3641, 0.5114, 0.8831], ["O", 0.6772, 0.8302, 0.6437], ["N", 0.7286, 0.9873, 0.7393], ["O", 0.0373, 0.1657, 0.7565], ["N", 0.9123, 0.9039, 0.7713], ["N", 0.3424, 0.218, 0.6476], ["La", 0.8486, 0.4123, 0.792], ["Ti", 0.71, 0.4909, 0.6657], ["La", 0.452, 0.2426, 0.8045], ["O", 0.0046, 0.8887, 0.843], ["La", 0.2334, 0.007, 0.866], ["O", 0.8131, 0.6583, 0.9598], ["Ti", 0.3152, 0.8143, 0.9341], ["La", 0.6429, 0.9831, 0.6792], ["Ti", 0.5583, 0.1416, 0.7299], ["Ti", 0.2463, 0.4829, 0.7833], ["La", 0.9744, 0.6508, 0.9214]]}, "structure_after_r2scan": {"lattice_angstrom": [[9.567, 5.524, 0.0], [-9.567, 5.524, 0.0], [0.0, 0.0, 46.47]], "sites_fractional": [["Ga", 0.0001, 0.5008, 0.6035], ["Ga", 0.1727, 0.8384, 0.603], ["Ga", 0.0018, 0.9994, 0.603], ["Ga", 0.165, 0.3354, 0.6052], ["Ga", 0.3356, 0.6659, 0.5972], ["Ga", 0.3365, 0.1761, 0.6073], ["Ga", 0.5003, 0.5036, 0.6022], ["Ga", 0.6702, 0.8336, 0.6028], ["Ga", 0.4996, 0.0041, 0.6071], ["Ga", 0.6696, 0.3344, 0.6048], ["Ga", 0.8354, 0.6674, 0.6047], ["Ga", 0.8356, 0.168, 0.6071], ["N", 0.1691, 0.669, 0.5895], ["N", 0.3369, 0.0079, 0.5911], ["N", 0.1675, 0.1685, 0.5906], ["N", 0.3287, 0.4972, 0.588], ["N", 0.5019, 0.8367, 0.5907], ["N", 0.5037, 0.3365, 0.5904], ["N", 0.6708, 0.6684, 0.5892], ["N", 0.8357, 0.0021, 0.5902], ["N", 0.6686, 0.1663, 0.5916], ["N", 0.835, 0.5021, 0.5899], ["N", 0.0025, 0.8336, 0.5902], ["N", 0.9991, 0.3344, 0.5905], ["Ga", 0.1653, 0.6667, 0.5472], ["Ga", 0.3348, 0.0026, 0.5489], ["Ga", 0.1676, 0.1672, 0.5487], ["Ga", 0.332, 0.4977, 0.5466], ["Ga", 0.5018, 0.8361, 0.5478], ["Ga", 0.5004, 0.3327, 0.5485], ["Ga", 0.6678, 0.6668, 0.5477], ["Ga", 0.8344, 0.0015, 0.5483], ["Ga", 0.6675, 0.1668, 0.5492], ["Ga", 0.8328, 0.5001, 0.5482], ["Ga", 0.9997, 0.8332, 0.5481], ["Ga", 0.9997, 0.3328, 0.5486], ["N", 0.0, 0.5, 0.5341], ["N", 0.1667, 0.8333, 0.5341], ["N", 0.0, 0.0, 0.5341], ["N", 0.1667, 0.3333, 0.5341], ["N", 0.3333, 0.6667, 0.5341], ["N", 0.3333, 0.1667, 0.5341], ["N", 0.5, 0.5, 0.5341], ["N", 0.6667, 0.8333, 0.5341], ["N", 0.5, 0.0, 0.5341], ["N", 0.6667, 0.3333, 0.5341], ["N", 0.8333, 0.6667, 0.5341], ["N", 0.8333, 0.1667, 0.5341], ["Ga", 0.0, 0.5, 0.492], ["Ga", 0.1667, 0.8333, 0.492], ["Ga", 0.0, 0.0, 0.492], ["Ga", 0.1667, 0.3333, 0.492], ["Ga", 0.3333, 0.6667, 0.492], ["Ga", 0.3333, 0.1667, 0.492], ["Ga", 0.5, 0.5, 0.492], ["Ga", 0.6667, 0.8333, 0.492], ["Ga", 0.5, 0.0, 0.492], ["Ga", 0.6667, 0.3333, 0.492], ["Ga", 0.8333, 0.6667, 0.492], ["Ga", 0.8333, 0.1667, 0.492], ["N", 0.1667, 0.6667, 0.4782], ["N", 0.3333, 1.0, 0.4782], ["N", 0.1667, 0.1667, 0.4782], ["N", 0.3333, 0.5, 0.4782], ["N", 0.5, 0.8333, 0.4782], ["N", 0.5, 0.3333, 0.4782], ["N", 0.6667, 0.6667, 0.4782], ["N", 0.8333, 1.0, 0.4782], ["N", 0.6667, 0.1667, 0.4782], ["N", 0.8333, 0.5, 0.4782], ["N", 0.0, 0.8333, 0.4782], ["N", 1.0, 0.3333, 0.4782], ["Ga", 0.1667, 0.6667, 0.4361], ["Ga", 0.3333, 1.0, 0.4361], ["Ga", 0.1667, 0.1667, 0.4361], ["Ga", 0.3333, 0.5, 0.4361], ["Ga", 0.5, 0.8333, 0.4361], ["Ga", 0.5, 0.3333, 0.4361], ["Ga", 0.6667, 0.6667, 0.4361], ["Ga", 0.8333, 1.0, 0.4361], ["Ga", 0.6667, 0.1667, 0.4361], ["Ga", 0.8333, 0.5, 0.4361], ["Ga", 0.0, 0.8333, 0.4361], ["Ga", 1.0, 0.3333, 0.4361], ["N", 0.0, 0.5, 0.4223], ["N", 0.1667, 0.8333, 0.4223], ["N", 0.0, 0.0, 0.4223], ["N", 0.1667, 0.3333, 0.4223], ["N", 0.3333, 0.6667, 0.4223], ["N", 0.3333, 0.1667, 0.4223], ["N", 0.5, 0.5, 0.4223], ["N", 0.6667, 0.8333, 0.4223], ["N", 0.5, 0.0, 0.4223], ["N", 0.6667, 0.3333, 0.4223], ["N", 0.8333, 0.6667, 0.4223], ["N", 0.8333, 0.1667, 0.4223], ["Ga", 0.0, 0.5, 0.3802], ["Ga", 0.1667, 0.8333, 0.3802], ["Ga", 0.0, 0.0, 0.3802], ["Ga", 0.1667, 0.3333, 0.3802], ["Ga", 0.3333, 0.6667, 0.3802], ["Ga", 0.3333, 0.1667, 0.3802], ["Ga", 0.5, 0.5, 0.3802], ["Ga", 0.6667, 0.8333, 0.3802], ["Ga", 0.5, 0.0, 0.3802], ["Ga", 0.6667, 0.3333, 0.3802], ["Ga", 0.8333, 0.6667, 0.3802], ["Ga", 0.8333, 0.1667, 0.3802], ["N", 0.1667, 0.6667, 0.3664], ["N", 0.3333, 1.0, 0.3664], ["N", 0.1667, 0.1667, 0.3664], ["N", 0.3333, 0.5, 0.3664], ["N", 0.5, 0.8333, 0.3664], ["N", 0.5, 0.3333, 0.3664], ["N", 0.6667, 0.6667, 0.3664], ["N", 0.8333, 1.0, 0.3664], ["N", 0.6667, 0.1667, 0.3664], ["N", 0.8333, 0.5, 0.3664], ["N", 0.0, 0.8333, 0.3664], ["N", 1.0, 0.3333, 0.3664], ["H", 0.3333, 1.0, 0.3445], ["H", 0.1667, 0.1667, 0.3445], ["H", 0.3333, 0.5, 0.3445], ["H", 0.5, 0.8333, 0.3445], ["H", 0.6667, 0.6667, 0.3445], ["H", 0.6667, 0.1667, 0.3445], ["H", 0.8333, 0.5, 0.3445], ["H", 0.0, 0.8333, 0.3445], ["H", 1.0, 0.3333, 0.3445], ["Ga", 0.0006, 0.4998, 0.0019], ["Ga", 0.164, 0.8294, 0.9976], ["Ga", 0.0016, 0.9987, 0.9983], ["Ga", 0.1601, 0.3259, 0.0022], ["Ga", 0.3323, 0.6695, 0.0006], ["Ga", 0.3293, 0.161, 0.998], ["Ga", 0.4932, 0.4979, 0.9998], ["Ga", 0.6668, 0.8358, 0.0001], ["Ga", 0.4992, 0.9974, 0.9987], ["Ga", 0.6647, 0.3321, 0.0011], ["Ga", 0.8315, 0.665, 0.9999], ["Ga", 0.8304, 0.1623, 0.0006], ["N", 0.1647, 0.6666, 0.0142], ["N", 0.3322, 0.9958, 0.0127], ["N", 0.1676, 0.1633, 0.0143], ["N", 0.3279, 0.4984, 0.0134], ["N", 0.5, 0.8338, 0.0141], ["N", 0.4964, 0.3316, 0.0124], ["N", 0.6634, 0.6645, 0.0133], ["N", 0.8355, 0.999, 0.014], ["N", 0.6633, 0.1638, 0.0138], ["N", 0.8317, 0.4995, 0.0139], ["N", 0.9985, 0.8308, 0.0129], ["N", 0.9955, 0.3308, 0.0149], ["Ga", 0.1666, 0.6676, 0.0559], ["Ga", 0.3332, 0.9992, 0.0549], ["Ga", 0.1669, 0.1655, 0.0558], ["Ga", 0.3327, 0.5001, 0.0558], ["Ga", 0.5003, 0.8341, 0.0558], ["Ga", 0.4987, 0.3326, 0.0553], ["Ga", 0.6665, 0.6667, 0.0555], ["Ga", 0.8343, 0.9999, 0.0557], ["Ga", 0.6659, 0.1656, 0.0558], ["Ga", 0.8331, 0.5004, 0.056], ["Ga", 0.0003, 0.8335, 0.0551], ["Ga", 0.9992, 0.3328, 0.0564], ["N", 0.0, 0.5, 0.0697], ["N", 0.1667, 0.8333, 0.0697], ["N", 0.0, 0.0, 0.0697], ["N", 0.1667, 0.3333, 0.0697], ["N", 0.3333, 0.6667, 0.0697], ["N", 0.3333, 0.1667, 0.0697], ["N", 0.5, 0.5, 0.0697], ["N", 0.6667, 0.8333, 0.0697], ["N", 0.5, 0.0, 0.0697], ["N", 0.6667, 0.3333, 0.0697], ["N", 0.8333, 0.6667, 0.0697], ["N", 0.8333, 0.1667, 0.0697], ["Ga", 0.0, 0.5, 0.1118], ["Ga", 0.1667, 0.8333, 0.1118], ["Ga", 0.0, 0.0, 0.1118], ["Ga", 0.1667, 0.3333, 0.1118], ["Ga", 0.3333, 0.6667, 0.1118], ["Ga", 0.3333, 0.1667, 0.1118], ["Ga", 0.5, 0.5, 0.1118], ["Ga", 0.6667, 0.8333, 0.1118], ["Ga", 0.5, 0.0, 0.1118], ["Ga", 0.6667, 0.3333, 0.1118], ["Ga", 0.8333, 0.6667, 0.1118], ["Ga", 0.8333, 0.1667, 0.1118], ["N", 0.1667, 0.6667, 0.1256], ["N", 0.3333, 1.0, 0.1256], ["N", 0.1667, 0.1667, 0.1256], ["N", 0.3333, 0.5, 0.1256], ["N", 0.5, 0.8333, 0.1256], ["N", 0.5, 0.3333, 0.1256], ["N", 0.6667, 0.6667, 0.1256], ["N", 0.8333, 1.0, 0.1256], ["N", 0.6667, 0.1667, 0.1256], ["N", 0.8333, 0.5, 0.1256], ["N", 0.0, 0.8333, 0.1256], ["N", 1.0, 0.3333, 0.1256], ["Ga", 0.1667, 0.6667, 0.1677], ["Ga", 0.3333, 1.0, 0.1677], ["Ga", 0.1667, 0.1667, 0.1677], ["Ga", 0.3333, 0.5, 0.1677], ["Ga", 0.5, 0.8333, 0.1677], ["Ga", 0.5, 0.3333, 0.1677], ["Ga", 0.6667, 0.6667, 0.1677], ["Ga", 0.8333, 1.0, 0.1677], ["Ga", 0.6667, 0.1667, 0.1677], ["Ga", 0.8333, 0.5, 0.1677], ["Ga", 0.0, 0.8333, 0.1677], ["Ga", 1.0, 0.3333, 0.1677], ["N", 0.0, 0.5, 0.1814], ["N", 0.1667, 0.8333, 0.1814], ["N", 0.0, 0.0, 0.1814], ["N", 0.1667, 0.3333, 0.1814], ["N", 0.3333, 0.6667, 0.1814], ["N", 0.3333, 0.1667, 0.1814], ["N", 0.5, 0.5, 0.1814], ["N", 0.6667, 0.8333, 0.1814], ["N", 0.5, 0.0, 0.1814], ["N", 0.6667, 0.3333, 0.1814], ["N", 0.8333, 0.6667, 0.1814], ["N", 0.8333, 0.1667, 0.1814], ["Ga", 0.0, 0.5, 0.2236], ["Ga", 0.1667, 0.8333, 0.2236], ["Ga", 0.0, 0.0, 0.2236], ["Ga", 0.1667, 0.3333, 0.2236], ["Ga", 0.3333, 0.6667, 0.2236], ["Ga", 0.3333, 0.1667, 0.2236], ["Ga", 0.5, 0.5, 0.2236], ["Ga", 0.6667, 0.8333, 0.2236], ["Ga", 0.5, 0.0, 0.2236], ["Ga", 0.6667, 0.3333, 0.2236], ["Ga", 0.8333, 0.6667, 0.2236], ["Ga", 0.8333, 0.1667, 0.2236], ["N", 0.1667, 0.6667, 0.2373], ["N", 0.3333, 1.0, 0.2373], ["N", 0.1667, 0.1667, 0.2373], ["N", 0.3333, 0.5, 0.2373], ["N", 0.5, 0.8333, 0.2373], ["N", 0.5, 0.3333, 0.2373], ["N", 0.6667, 0.6667, 0.2373], ["N", 0.8333, 1.0, 0.2373], ["N", 0.6667, 0.1667, 0.2373], ["N", 0.8333, 0.5, 0.2373], ["N", 0.0, 0.8333, 0.2373], ["N", 1.0, 0.3333, 0.2373], ["H", 0.3333, 1.0, 0.2593], ["H", 0.1667, 0.1667, 0.2593], ["H", 0.3333, 0.5, 0.2593], ["H", 0.5, 0.8333, 0.2593], ["H", 0.6667, 0.6667, 0.2593], ["H", 0.6667, 0.1667, 0.2593], ["H", 0.8333, 0.5, 0.2593], ["H", 0.0, 0.8333, 0.2593], ["H", 1.0, 0.3333, 0.2593], ["O", 0.7912, 0.652, 0.7392], ["Ti", 0.0991, 0.995, 0.7545], ["O", 0.9409, 0.5475, 0.7562], ["O", 0.7583, 0.2117, 0.7186], ["O", 0.4055, 0.0479, 0.8331], ["N", 0.8674, 0.1602, 0.8562], ["O", 0.619, 0.363, 0.7724], ["La", 0.5001, 0.1938, 0.9242], ["N", 0.846, 0.6706, 0.6465], ["Ti", 0.7372, 0.8, 0.7378], ["N", 0.8489, 0.5168, 0.6947], ["N", 0.6679, 0.837, 0.9592], ["La", 0.5969, 0.0242, 0.847], ["O", 0.313, 0.5178, 0.8146], ["N", 0.8273, 0.1589, 0.9589], ["N", 0.7531, 0.8075, 0.6956], ["O", 0.9983, 0.5029, 0.836], ["La", 0.2473, 0.4847, 0.9323], ["O", 0.4912, 0.2333, 0.7128], ["Ti", 0.614, 0.9864, 0.773], ["Ti", 0.3466, 0.3687, 0.6615], ["O", 0.3152, 0.2111, 0.8986], ["Ti", 0.9789, 0.6519, 0.8386], ["La", 0.2861, 0.8567, 0.7912], ["O", 0.8288, 0.0215, 0.9136], ["Ti", 0.8561, 0.1347, 0.7418], ["Ti", 0.8393, 0.3308, 0.9471], ["O", 0.1989, 0.0613, 0.7873], ["Ti", 0.985, 0.145, 0.9422], ["O", 0.0438, 0.2735, 0.9088], ["N", 0.0869, 0.8164, 0.755], ["La", 0.9682, 0.0816, 0.8066], ["N", 0.4686, 0.5304, 0.6402], ["O", 0.5127, 0.9894, 0.9577], ["O", 0.1789, 0.8301, 0.6427], ["O", 0.6931, 0.3482, 0.6443], ["O", 0.3089, 0.3748, 0.7613], ["O", 0.1024, 0.3911, 0.7358], ["O", 0.5834, 0.5104, 0.6856], ["O", 0.1512, 0.7973, 0.8351], ["Ti", 0.5832, 0.6725, 0.6671], ["Ti", 0.1692, 0.2668, 0.7272], ["La", 0.3143, 0.0249, 0.678], ["O", 0.9883, 0.4877, 0.9615], ["O", 0.0009, 0.1775, 0.6999], ["O", 0.8513, 0.613, 0.8692], ["Ti", 0.5107, 0.6919, 0.8879], ["N", 0.1595, 0.8229, 0.9563], ["La", 0.849, 0.8698, 0.8796], ["O", 0.469, 0.9844, 0.707], ["O", 0.2685, 0.2533, 0.8443], ["O", 0.2672, 0.637, 0.769], ["O", 0.8601, 0.6205, 0.8086], ["O", 0.0003, 0.9941, 0.6446], ["La", 0.946, 0.3743, 0.685], ["Ti", 0.0457, 0.6841, 0.6642], ["O", 0.677, 0.3079, 0.8337], ["O", 0.4867, 0.8129, 0.9132], ["Ti", 0.1604, 0.9768, 0.9373], ["La", 0.3052, 0.6208, 0.7192], ["O", 0.8533, 0.3666, 0.9091], ["La", 0.5485, 0.4498, 0.7347], ["O", 0.4914, 0.0, 0.6464], ["Ti", 0.905, 0.7133, 0.7714], ["O", 0.3104, 0.3946, 0.7024], ["N", 0.1204, 0.6347, 0.698], ["O", 0.0598, 0.3361, 0.8012], ["N", 0.7948, 0.1424, 0.7795], ["La", 0.5452, 0.6738, 0.8093], ["O", 0.0115, 0.5245, 0.6427], ["Ti", 0.8508, 0.1885, 0.8934], ["O", 0.3218, 0.6841, 0.9614], ["Ti", 0.9888, 0.6554, 0.7212], ["N", 0.1638, 0.3299, 0.6465], ["N", 0.4897, 0.0546, 0.7666], ["O", 0.6532, 0.675, 0.9077], ["Ti", 0.0148, 0.1606, 0.66], ["N", 0.0468, 0.8802, 0.9055], ["O", 0.5451, 0.4636, 0.8378], ["La", 0.1329, 0.3998, 0.8497], ["N", 0.0254, 0.016, 0.9577], ["O", 0.1301, 0.3044, 0.963], ["O", 0.5671, 0.6714, 0.7533], ["O", 0.1877, 0.6612, 0.9118], ["N", 0.8576, 0.1619, 0.6479], ["Ti", 0.6818, 0.4453, 0.8551], ["N", 0.6076, 0.7903, 0.8574], ["Ti", 0.6553, 0.6705, 0.947], ["Ti", 0.3946, 0.357, 0.8728], ["O", 0.6504, 0.0956, 0.9021], ["O", 0.3279, 0.1407, 0.9587], ["O", 0.1987, 0.1079, 0.7233], ["O", 0.4713, 0.7235, 0.6842], ["O", 0.5759, 0.3703, 0.8864], ["Ti", 0.8983, 0.8342, 0.6708], ["N", 0.5309, 0.8755, 0.8049], ["O", 0.681, 0.3261, 0.9608], ["O", 0.3259, 0.9663, 0.9124], ["O", 0.4886, 0.5215, 0.9595], ["N", 0.0264, 0.8146, 0.6922], ["Ti", 0.6423, 0.9638, 0.9354], ["N", 0.3557, 0.5, 0.8832], ["O", 0.6763, 0.8271, 0.6422], ["N", 0.7035, 0.9605, 0.738], ["O", 0.0255, 0.1358, 0.7554], ["N", 0.8836, 0.8735, 0.7708], ["N", 0.3443, 0.2111, 0.6477], ["La", 0.839, 0.3814, 0.7905], ["Ti", 0.7259, 0.4949, 0.6667], ["La", 0.4395, 0.236, 0.8029], ["O", 0.9952, 0.9499, 0.8424], ["La", 0.2128, 0.0092, 0.8637], ["O", 0.8063, 0.6538, 0.9594], ["Ti", 0.307, 0.8103, 0.9337], ["La", 0.6457, 0.9797, 0.6775], ["Ti", 0.5608, 0.1377, 0.7293], ["Ti", 0.2155, 0.4552, 0.7799], ["La", 0.9673, 0.646, 0.921]]}, "definitions": "The barrier for holes is the channel's valence edge less the insulator's, and that for electrons is the insulator's conduction edge less the channel's. By our own rule, the glass's valence edge passes over one filled level for every 20 anions, which in oxides usually puts it 0.2 to 0.7 eV under the highest, and with nitrogen can put it further. Its conduction edge passes over up to as many empty levels that are spread over fewer than ten atoms.", "run_times": ["r²SCAN and HSE06 on the channel's crystal (4 atoms): 11 s on 16 vCPUs (Intel Xeon).", "melt, quench and vibrations of the glass with PET-MAD, 6 runs (103 atoms): 1,806 to 2,824 s each on 4 vCPUs (AMD EPYC).", "r²SCAN relaxation of the glass in the DFT code, 6 runs (103 atoms): 212 to 596 s each on 16 vCPUs (AMD EPYC, Intel Xeon).", "levels of the glass in the DFT code, once with HSE06 and twice with dielectric-dependent PBE0, 6 runs (103 atoms): 296 to 743 s each on 16 vCPUs (AMD EPYC, Intel Xeon).", "melt and quench of the insulator on the channel with PET-MAD, 10 runs (286 atoms): 671 to 1,709 s each on 16 vCPUs (AMD EPYC, Intel Xeon).", "r²SCAN relaxation of the stack in the DFT code, 10 runs (376 atoms): 395 to 1,137 s each on 16 vCPUs (AMD EPYC, Intel Xeon)."]}